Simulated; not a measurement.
{"formula": "LuCoIr2B2", "space_group": "Cmmm", "property": "orbital make-up of the electronic states", "method": {"name": "r²SCAN, with Löwdin's projections of the states", "program": "our DFT code", "known_error": "In our tests on 61 crystals, our DFT code and VASP agreed within 0.05 eV on a centre and 1 point on a share nine times in ten, but another choice of orbitals often changes a share by 10 to 60% of itself, and typically moves a centre by 0.1 eV, or by 0.3 for an early metal's d and 0.7 for a metal's p."}, "notes": ["Our DFT code projects the states on free atoms' orbitals, made orthogonal by Löwdin's method, and our own script averages over energy, so counts and shares are approximate.", "A shell's centre is the mean energy of the middle 80% of its filled states, over all its element's atoms, and its marks are the means around their 10% and 90% points. Its count includes its share of the bonds, so a formally empty shell has one too.", "Energies are from the Fermi level, and states are counted down to −12 eV, or −17 for Lu 5d and B 2p. A shell may have gaps between its marks, so its centre is a mean and needn't be a level. Weight in a distant band can pull a mark far out, and the centre too.", "Densities of states are of both spins, and are converged to about 5%, except beside narrow peaks and in dips. Those at the Fermi level are averaged over about 0.1 eV, so beside a steep edge they take in its tail.", "The rest of the states lies in shells that aren't named, such as most elements' outer s, or in no orbital, as between the atoms. Most metals' empty p shells aren't projected on, so their neighbours' counts and shares take in part of that weight.", "The d shell of Lu is wide enough to take in part of the neighbours' states, so its weight in the filled states and at the Fermi level can be too high.", "r²SCAN puts Lu's filled 4f levels too high, so their centre is too shallow.", "These states are calculated without spin–orbit coupling, which would split Ir 5d and Lu 4f."], "structure": {"cell": {"a": 5.409, "b": 8.917, "c": 3.029}, "sites": [["Lu", "2a", 0, 0, 0], ["Co", "2c", 0.5, 0, 0.5], ["Ir", "4f", 0.25, 0.25, 0.5], ["B", "4i", 0, 0.3494, 0]], "relaxed_in": "r²SCAN", "starting_structure": "a calculated one, made by putting other elements into a structure from the Materials Project or the Crystallography Open Database and relaxing it with the learned potential PET-OMat"}, "values": {"filled_shells": {"Lu 5d": {"electrons_per_atom": 2.2, "centre_eV": -3.41, "lower_mark_eV": -8.1, "upper_mark_eV": -0.8}, "Lu 4f": {"electrons_per_atom": 14.0, "centre_eV": -4.73, "lower_mark_eV": -4.9, "upper_mark_eV": -4.6}, "Co 3d": {"electrons_per_atom": 7.9, "centre_eV": -2.03, "lower_mark_eV": -4.8, "upper_mark_eV": -0.7}, "Ir 5d": {"electrons_per_atom": 7.8, "centre_eV": -3.92, "lower_mark_eV": -7.0, "upper_mark_eV": -1.4}, "B 2p": {"electrons_per_atom": 2.6, "centre_eV": -4.88, "lower_mark_eV": -7.8, "upper_mark_eV": -1.7}}, "states_at_the_fermi_level_per_eV_per_atom": 0.27, "mean_states_per_eV_per_atom_in_ranges_from_the_fermi_level": {"−1.5 to 0 eV": 0.71, "−0.3 to 0 eV": 0.29, "0 to 0.3 eV": 0.27, "0 to 1.5 eV": 0.39}, "shares_at_the_fermi_level_percent": {"Co 3d": 31, "Ir 5d": 30, "B 2p": 14, "Lu 5d": 13, "the rest": 12}, "states_at_the_fermi_level_per_eV_per_atom_of_its_element": {"Lu 5d": 0.21, "Lu 4f": 0.002, "Co 3d": 0.49, "Ir 5d": 0.24, "B 2p": 0.11}}, "ground_state": {"method": "r²SCAN", "program": "our DFT code", "energy_above_hull_meV_per_atom": 0, "magnetic_order": "none"}, "notes_on_the_results": {"notes": ["Within 1.5 eV of the Fermi level the density of states, per eV and atom and averaged over about 0.1 eV, is highest (1.11) at −1.10 eV. It stays above half of that from −2.68 to −0.58 eV, which reaches beyond those 1.5 eV. Within 1.5 eV of the Fermi level it is lowest (0.25) at −0.05 eV."]}, "run_times": {"this_property": ["Our DFT code, r²SCAN single point with density of states (6 atoms, 768 k-points, 4,312-point k-mesh for the density of states): 21 s on 16 vCPUs (Intel Xeon)."]}}